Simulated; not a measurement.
{"formula": "Pb3Ti2O7", "space_group": "I4/mmm", "property": "phonon spectrum", "method": {"name": "harmonic phonons by finite displacements in r²SCAN", "program": "Our DFT code for the forces and phonopy 4.13 for the interpolation, with our own scripts for the force constants and sums", "known_error": "In our tests of r²SCAN, 11 of 136 crystals with a measured structure had an imaginary mode, and in 7 crystals whose lowest mode was at 20i to 73i cm⁻¹, VASP's lay within 9 cm⁻¹ of it."}, "notes": ["The force constants are from frozen waves at 4 distinct wavevectors, on a superlattice that is at least 7 Å across.", "The LO–TO splitting is from Born charges and ε∞ found by perturbation theory in our DFT code with r²SCAN.", "The optical frequencies at Γ are without the shift of the longitudinal modes.", "The zone's boundary is listed only where a wave doubles the cell.", "The dispersion's lines are in the reciprocal axes of the conventional cell, and run from Γ up to the wave that doubles the primitive cell. A point with * is interpolated, which is least sure for the lowest branches, and can make a real mode imaginary. At ζ = 0 the longitudinal modes have their shift for that direction. On a superlattice under 10 Å across, a low mode with * can be off by half or more, as one was in our test of HfVGe.", "A negative frequency is an imaginary one.", "Wavevectors q are in the reciprocal axes of the conventional cell.", "The vibrations are calculated without spin–orbit coupling, which can shift them with such heavy atoms.", "The remaining notes are on the crystal's structure and ground state.", "The gap in r²SCAN is typically 20 to 30% too narrow, by our tests."], "caution": "Some of these results are doubtful; see the notes after them.", "structure": {"cell": {"a": 3.923, "c": 20.747}, "sites": [["Pb", "2a", 0, 0, 0], ["Pb", "4e", 0, 0, 0.1857], ["Ti", "4e", 0, 0, 0.4034], ["O", "2b", 0, 0, 0.5], ["O", "4e", 0, 0, 0.3096], ["O", "8g", 0, 0.5, 0.0958]], "relaxed_in": "r²SCAN", "starting_structure": "a calculated one from the Alexandria database"}, "values": {"has_imaginary_modes": true, "most_imaginary_frequency_cm-1": -155, "most_imaginary_at": "q = (0, 0, 1)", "highest_frequency_cm-1": 794, "optical_frequencies_at_gamma_cm-1": [-137, -137, -100, -100, -32, -17, -17, 75, 75, 91, 103, 126, 126, 132, 132, 201, 201, 214, 214, 217, 258, 258, 258, 265, 281, 440, 456, 487, 487, 498, 498, 557, 630], "highest_longitudinal_frequency_at_gamma_cm-1": 645, "frequencies_at_zone_boundary_cm-1": {"q = (0, 0, 1)": [-155, -155, -73, -73, -26, -26, 38, 38, 53, 79, 79, 79, 109, 126, 126, 132, 132, 142, 205, 205, 210, 210, 219, 256, 256, 265, 281, 411, 469, 487, 487, 498, 498, 542, 615, 644], "q = (1/2, 1/2, 0)": [-97, -90, -84, -84, -72, -67, 13, 22, 49, 62, 64, 73, 99, 105, 127, 178, 183, 186, 317, 329, 333, 342, 358, 361, 387, 410, 410, 410, 420, 420, 447, 452, 484, 495, 786, 794], "q = (1/2, 0, 1/2)": [-60, -19, -14, 27, 29, 38, 39, 45, 87, 106, 118, 120, 161, 161, 164, 205, 207, 223, 240, 254, 272, 286, 292, 303, 360, 367, 393, 413, 441, 452, 468, 471, 474, 503, 724, 742]}, "dispersion_cm-1": {"(ζ, 0, 0)": {"ζ = 0": [-137, -100, -100, -32, -18, -17, 0, 0, 0, 75, 75, 91, 103, 104, 126, 126, 132, 200, 201, 214, 214, 217, 258, 258, 258, 265, 281, 421, 440, 456, 487, 487, 498, 557, 630, 637], "ζ = 1/2*": [-46, -44, -10, 27, 27, 39, 39, 45, 82, 113, 118, 121, 155, 161, 166, 206, 207, 221, 247, 254, 268, 286, 293, 303, 362, 365, 398, 404, 449, 452, 460, 471, 476, 503, 724, 742], "ζ = 1": [-155, -155, -73, -73, -26, -26, 38, 38, 53, 79, 79, 79, 109, 126, 126, 132, 132, 142, 205, 205, 210, 210, 219, 256, 256, 265, 281, 411, 469, 487, 487, 498, 498, 542, 615, 644]}, "(ζ, ζ, 0)": {"ζ = 0": [-137, -100, -100, -32, -18, -17, 0, 0, 0, 75, 75, 91, 103, 104, 126, 126, 132, 200, 201, 214, 214, 217, 258, 258, 258, 265, 281, 421, 440, 456, 487, 487, 498, 557, 630, 637], "ζ = 1/4*": [-47, -46, -31, -10, 28, 32, 41, 53, 72, 105, 138, 139, 140, 143, 171, 189, 202, 221, 250, 284, 286, 286, 295, 304, 307, 342, 354, 405, 442, 451, 463, 470, 483, 496, 718, 728], "ζ = 1/2": [-97, -90, -84, -84, -72, -67, 13, 22, 49, 62, 64, 73, 99, 105, 127, 178, 183, 186, 317, 329, 333, 342, 358, 361, 387, 410, 410, 410, 420, 420, 447, 452, 484, 495, 786, 794]}, "(0, 0, ζ)": {"ζ = 0": [-137, -137, -100, -100, -17, -17, 0, 0, 0, 75, 75, 91, 103, 126, 126, 132, 132, 152, 201, 201, 214, 214, 217, 258, 258, 265, 281, 440, 441, 487, 487, 498, 498, 557, 607, 645], "ζ = 1/2*": [-148, -148, -84, -84, -22, -22, 25, 25, 37, 77, 77, 83, 108, 126, 126, 132, 132, 147, 203, 203, 212, 212, 218, 257, 257, 265, 281, 420, 460, 487, 487, 498, 498, 550, 612, 645], "ζ = 1": [-155, -155, -73, -73, -26, -26, 38, 38, 53, 79, 79, 79, 109, 126, 126, 132, 132, 142, 205, 205, 210, 210, 219, 256, 256, 265, 281, 411, 469, 487, 487, 498, 498, 542, 615, 644]}}, "density_of_states": {"bin_width_cm-1": 40, "percent_of_modes": [7, 8, 5, 8, 8, 7, 5, 6, 6, 5, 4, 9, 6, 0, 0, 0, 1, 1, 2, 1], "percent_imaginary": 10.5}, "mean_frequency_cm-1": null, "zero_point_energy_meV_per_atom": null, "vibrational_entropy_J_per_K_mol_atoms": null, "isochoric_heat_capacity_J_per_K_mol_atoms": null}, "ground_state": {"method": "r²SCAN", "program": "our DFT code", "energy_above_hull_meV_per_atom": 67, "magnetic_order": "none"}, "notes_on_the_results": {"notes": ["There are imaginary modes at 4 of the 4 wavevectors that were calculated. The lowest calculated mode is 155i cm⁻¹ at the zone-boundary point q = (0, 0, 1). It has 89% of its kinetic energy on O, and moves the atoms mostly perpendicular to c. O moves furthest. So the crystal would distort at 0 K, unless zero-point motion prevents it. Heat can make such a structure stable, which harmonic phonons can't show.", "The sums over the modes don't count as values, since they need every mode to be real. With every imaginary mode, which is 10.5% of all, taken as a real one of the same size, the sums over the zone give a mean frequency of 253 cm⁻¹, a zero-point energy of 47.1 meV per atom, and at 298 K an entropy of 32.0 and a heat capacity of 21.2 J/(K·mol of atoms). The lowest gap in the spectrum runs from 557 to 607 cm⁻¹."]}, "run_times": {"this_property": ["Our DFT code, r²SCAN single point (12 atoms, 200 k-points): 16 s on 4 vCPUs (AMD EPYC).", "Our DFT code, r²SCAN single point, 37 runs: from 8 s (12 atoms, 200 k-points) to 44 s (24 atoms, 100 k-points) on 16 vCPUs (AMD EPYC), summing to 16 min.", "Our DFT code, r²SCAN DFPT permittivity and Born charges with their ground state (12 atoms, 100 k-points, further k-points of its own for the field's response): 50 s on 4 vCPUs (Intel Xeon Platinum 8375C).", "phonopy, phonon spectrum and thermal properties from given force constants (12 atoms): 4 s on 4 vCPUs (AMD EPYC).", "phonopy, phonon density of states from given force constants (12 atoms): 3 s on 4 vCPUs (AMD EPYC).", "phonopy, phonon dispersion from given force constants (12 atoms): 2 s on 4 vCPUs (AMD EPYC).", "Together these used 4.5 vCPU-hours."]}}